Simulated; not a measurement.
{"formula": "Nd5As4O12Cl3", "space_group": "P2/c", "property": "electric field gradients and quadrupole couplings", "method": {"name": "r²SCAN", "program": "our DFT code", "known_error": "In our tests on 74 crystals, 83 quadrupole couplings of various elements lay typically 10% from the measured ones, and within 25% four times in five, though small ones can be far off."}, "notes": ["The gradients are for atoms at rest. Vzz is the tensor's principal value of largest size. A coupling is the size of eQVzz/h, for the isotope's tabulated quadrupole moment Q (Stone, IAEA, INDC(NDS)-0833, 2021). A site's number counts its element's sites in the structure's order.", "Any hyperfine field from the 4f moments of Nd is left out.", "The remaining notes are on the crystal's structure and ground state.", "Nd is calculated as trivalent, with its 4f electrons held in the core, so their moment and levels are left out. Its PAW file is pslibrary's, regenerated with an added f projector that was set by agreement with VASP.", "The gap in r²SCAN is usually too narrow, but the 4f levels that are left out, above all Pr's and Tb's, can really lie inside a wide gap, and make the real one narrower still."], "structure": {"cell": {"a": 10.289, "b": 5.442, "c": 16.91, "beta": 123.94}, "sites": [["Nd", "2e", 0, 0.2093, 0.25], ["Nd", "4g", 0.0043, 0.263, 0.5852], ["Nd", "4g", 0.3419, 0.2443, 0.5336], ["As", "4g", 0.2564, 0.263, 0.1494], ["As", "4g", 0.2706, 0.2383, 0.8618], ["O", "4g", 0.0908, 0.3207, 0.1527], ["O", "4g", 0.1382, 0.1563, 0.7431], ["O", "4g", 0.1746, 0.0131, 0.0641], ["O", "4g", 0.1809, 0.4917, 0.8792], ["O", "4g", 0.1862, 0.4992, 0.0558], ["O", "4g", 0.1914, 0.0144, 0.9031], ["Cl", "2f", 0.5, 0.7546, 0.25], ["Cl", "4g", 0.4946, 0.2544, 0.4181]], "relaxed_in": "r²SCAN", "starting_structure": "a calculated one from the Materials Project"}, "values": {"sites": {"Nd1": {"Vzz_1e21_V_per_m2": null}, "Nd2": {"Vzz_1e21_V_per_m2": null}, "Nd3": {"Vzz_1e21_V_per_m2": null}, "As1": {"Vzz_1e21_V_per_m2": -28.6, "asymmetry": 0.3, "isotope": "75As", "quadrupole_coupling_size_MHz": 215, "highest_NQR_line_MHz": 109}, "As2": {"Vzz_1e21_V_per_m2": -27.7, "asymmetry": 0.33, "isotope": "75As", "quadrupole_coupling_size_MHz": 208, "highest_NQR_line_MHz": 106}, "O1": {"Vzz_1e21_V_per_m2": 8.33, "asymmetry": 0.24, "isotope": "17O", "quadrupole_coupling_size_MHz": 5.16, "highest_NQR_line_MHz": 1.53}, "O2": {"Vzz_1e21_V_per_m2": 9.32, "asymmetry": 0.28, "isotope": "17O", "quadrupole_coupling_size_MHz": 5.77, "highest_NQR_line_MHz": 1.7}, "O3": {"Vzz_1e21_V_per_m2": 8.08, "asymmetry": 0.19, "isotope": "17O", "quadrupole_coupling_size_MHz": 5.0, "highest_NQR_line_MHz": 1.49}, "O4": {"Vzz_1e21_V_per_m2": 8.89, "asymmetry": 0.26, "isotope": "17O", "quadrupole_coupling_size_MHz": 5.5, "highest_NQR_line_MHz": 1.63}, "O5": {"Vzz_1e21_V_per_m2": 7.95, "asymmetry": 0.07, "isotope": "17O", "quadrupole_coupling_size_MHz": 4.92, "highest_NQR_line_MHz": 1.47}, "O6": {"Vzz_1e21_V_per_m2": 8.81, "asymmetry": 0.17, "isotope": "17O", "quadrupole_coupling_size_MHz": 5.45, "highest_NQR_line_MHz": 1.63}, "Cl1": {"Vzz_1e21_V_per_m2": 7.48, "asymmetry": 0.13, "Vzz_axis": "towards a neighbouring Nd", "isotope": "35Cl", "quadrupole_coupling_size_MHz": 14.8, "highest_NQR_line_MHz": 7.41}, "Cl2": {"Vzz_1e21_V_per_m2": -4.08, "asymmetry": 0.74, "Vzz_axis": "at 63° to its shortest bond (to Nd)", "isotope": "35Cl", "quadrupole_coupling_size_MHz": 8.05, "highest_NQR_line_MHz": 4.38}}}, "ground_state": {"method": "r²SCAN", "program": "our DFT code", "energy_above_hull_meV_per_atom": 0, "magnetic_order_without_4f_moments": "none"}, "notes_on_the_results": {"notes": ["In 10²¹ V/m², Vzz comes out as −14.8 (asymmetry 0.51) at Nd1, −8.37 (asymmetry 0.07) at Nd2 and −10.7 (asymmetry 0.39) at Nd3. That isn't given as a value, since the 4f electrons are frozen as a round shell, which leaves out their own gradient.", "By Löwdin's projections, Cl1's p orbital along the axis of Vzz holds 1.78 electrons, and the two across it 1.90 each on average; Cl2's p orbital along the axis of Vzz holds 1.88 electrons, and the two across it 1.82 each on average. These counts move charge from anions to cations, so they compare only between sites with like neighbours, and to about 0.03 electron. In our tests an imbalance of under 0.2 electron followed the gradient poorly."]}, "run_times": {"this_property": ["Our DFT code, r²SCAN single point with electric field gradients (48 atoms, 60 k-points): 38 s on 16 vCPUs (AMD EPYC).", "Our DFT code, r²SCAN single point (48 atoms, 60 k-points): 56 s on 16 vCPUs (AMD EPYC).", "Together these used 25 vCPU-minutes."]}}